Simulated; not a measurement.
{"formula": "Mo2C", "space_group": "Pbcn", "property": "phonon-limited electrical resistivity", "method": {"name": "Harmonic phonons and their coupling to the electrons by linear response in r²SCAN, without spin–orbit coupling, and then the Boltzmann equation, whose result our own script scales to the converged plasma energy", "program": "dft", "known_error": "In our tests it gave 0.35 to 1.6 times the measured resistivities of 37 compounds, and typically 0.85 times."}, "notes": ["The mesh of phonons stands for a supercell 11 Å wide. The electrons' smearing of 0.4 eV, with which the phonons were calculated, can hide a weak charge-density wave.", "The resistivity that is given without an axis is the inverse of the conductivity's mean over directions, the mean free path is a mean too, and the plasma energy a root mean square.", "In our tests on 20 superconductors, λ in r²SCAN was typically 1.5 times the value inferred from experiment."], "values": {"resistivity_300K_microohm_cm": 34, "resistivity_by_axis_300K_microohm_cm": {"a": 31, "b": 43, "c": 30}, "resistivity_rise_300K_percent_per_K": 0.4, "resistivity_77K_microohm_cm": 4.2, "resistivity_of_8nm_wire_along_best_of_three_axes_300K_microohm_cm": 40, "current_weighted_mean_free_path_300K_nm": 3.5, "drude_lifetime_300K_fs": 6.6, "electronic_thermal_conductivity_by_wiedemann_franz_300K_W_per_m_K": 22, "plasma_energy_eV": 4.7, "plasma_energy_by_axis_eV": {"a": 4.9, "b": 4.1, "c": 5.0}, "root_mean_square_fermi_speed_1e6_m_per_s": 0.44, "states_of_both_spins_at_fermi_level_per_eV_per_atom": 0.54, "electron_phonon_coupling_lambda": 0.69, "transport_electron_phonon_coupling": 0.7, "phonon_energy_below_which_half_of_the_transport_coupling_lies_meV": 21, "phonon_energy_below_which_half_of_the_resistivity_at_77K_lies_meV": 18}, "measured": ["Measured: electron–phonon coupling constant 0.51 (polycrystal, by McMillan's formula, inverted McMillan formula).", "Measured: resistivity 71 μΩ cm (orthorhombic).", "Measured: resistivity 57 μΩ cm (orthorhombic)."], "structure": {"cell": {"a": 4.721, "b": 6.053, "c": 5.211}, "sites": [["Mo", "8d", 0.2456, 0.1223, 0.0797], ["C", "4c", 0, 0.3778, 0.25]], "relaxed_in": "r²SCAN", "starting_structure": "a calculated one from the Materials Project"}, "ground_state": {"method": "r²SCAN", "program": "dft", "energy_above_hull_meV_per_atom": 0, "magnetic_order": "none"}, "notes_on_the_results": {"notes": ["In μΩ cm, the resistivity is 1207 times the transport coupling, λ_tr, over the square of the plasma energy in eV, times 0.89 for how fully 300 K excites the phonons, and times 0.98 for the rest: the current favours the states that scatter least, and the bands change within kT of the Fermi level. The rise with temperature and the value at 77 K are by Ziman's formula, which at 77 K lay 10 to 80% above the full Boltzmann equation in our tests.", "The wire is a square one along c, the best of three directions at right angles, whose walls scatter every electron diffusely. Wires in other directions may differ: in our two tests on cubic metals, they gave up to 7% more in NiAl, and about twice as much in ReO₃.", "The mean free path isn't scaled to the converged plasma energy, and its convergence with the mesh for the Fermi surface wasn't checked. With an eighth of the points on the mesh for the Fermi surface, the resistivity comes out 2% lower, and changes by up to 3% along single directions, and the wire's differs by 4%. The full mesh's density of states is within 3% of the converged one. The phonons' own mesh wasn't refined. The phonons were calculated directly at only some of the wavevectors that would double the primitive cell, so an instability there could be missed. They are only interpolated at q = (0, 0.5, 0), q = (0, 0.5, 0.5), q = (0.5, 0.5, 0) and q = (0.5, 0.5, 0.5) in the reciprocal axes of the cell that is given."]}, "run_times": {"this_property": ["r²SCAN single point, 2 runs (12 atoms): 7 s (72 k-points) and 19 s (588 k-points) on 4 vCPUs (AMD EPYC).", "r²SCAN relaxation (12 atoms, 252 k-points, 4 steps): 8 s on 16 vCPUs (AMD EPYC).", "r²SCAN DFPT electron–phonon coupling with its ground state, Boltzmann resistivity and Eliashberg equations (12 atoms, 216 k-points, 8-point q-mesh, 4,096-point fine k- and q-mesh): 34 min on 60 vCPUs (AMD EPYC).", "Together these used 34 vCPU-hours."]}}